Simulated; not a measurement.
{"formula": "Y3Ni3Ga8", "space_group": "C2/m", "property": "optical response and colour of a metal", "method": {"name": "r²SCAN", "program": "dft", "known_error": "In our tests on 21 metals, its reflectance near 633 nm missed the measured one by 4 percentage points in the median, but by 19 to 28 in copper, TiN and AuAl₂, and in an earlier test by 38 in VN."}, "notes": ["The spectrum is that of independent particles, without local fields or spin–orbit coupling. The free electrons' damping isn't calculated, but taken as 0.1 eV. The transitions between bands are smeared by 0.1 eV, and their lifetimes, which would smooth peaks and dips, are left out.", "A reflectance is a flat surface's at normal incidence, and the colour is that of its mirror reflection in daylight. They and ε are means over polarisations. The film is free-standing and has that mean ε, and the sunlight is AM1.5G. The sphere is far smaller than the wavelength, and a value for a range is a mean over photon energy.", "The lowest plasmon is taken as the first energy at which ε₁ rises through zero with an ε₂ under 2, or under 5 if that zero is sharp. The strongest peak of energy loss can lie far higher. Over 8 eV ε₁ often grazes zero, so the plasmon can be many eV wide, and another zero could have counted. Its energy hasn't been tested against measurement."], "structure": {"cell": {"a": 15.363, "b": 4.213, "c": 8.885, "beta": 124.74}, "sites": [["Y", "2a", 0, 0, 0], ["Y", "4i", 0.2902, 0, 0.2932], ["Ni", "2c", 0, 0, 0.5], ["Ni", "4i", 0.3491, 0, 0.9955], ["Ga", "4i", 0.1353, 0, 0.427], ["Ga", "4i", 0.154, 0, 0.8779], ["Ga", "4i", 0.3486, 0, 0.7267], ["Ga", "4i", 0.4921, 0, 0.3177]], "relaxed_in": "r²SCAN", "starting_structure": "a calculated one from the Alexandria database"}, "values": {"unscreened_plasma_energy_of_free_electrons_eV": 3.3, "least_unscreened_plasma_energy_over_polarisations_eV": 2.49, "polarisation_of_plasmon_and_onset": "in the direction in which the crystal conducts best", "lowest_plasmon_eV": 14.66, "interband_onset_eV": null, "reflectance_percent": {"450 nm": 51, "550 nm": 54, "633 nm": 58, "650 nm": 58}, "permittivity_at_633_nm": {"ε1": -2.0, "ε2": 23}, "interband_ε2": {"0.5 eV": 58, "0.75 eV": 44, "1 eV": 39, "1.25 eV": 38, "1.5 eV": 32, "2 eV": 22, "3 eV": 17, "5 eV": 9.0}, "plasmonic_quality_−ε1/ε2_at_633_nm": 0.09, "colour_CIELAB": {"L*": 79, "a*": 1, "b*": 3, "C*": 3}, "sunlight_absorbed_by_an_opaque_piece_percent": 41, "daylight_through_a_10_nm_film_percent": 22, "width_of_hyperbolic_range_eV": 0.0, "absorption_of_a_small_sphere_in_water_um2_per_um3": {"400 to 700 nm": 14, "700 to 1350 nm": 4.3}, "mean_interband_ε2_from_800_to_2500_nm": 41}, "ground_state": {"method": "r²SCAN", "program": "dft", "energy_above_hull_meV_per_atom": 63, "magnetic_order": "none"}, "notes_on_the_results": {"notes": ["The free electrons' plasma energy is 3.30 eV (4.3 along b, 2.8 at 18° from c and 2.5 at 53° from a). The plasmon is given for light polarised in the direction in which the crystal conducts best. That polarisation's ε₁ first rises through zero at 2.40 eV, but with an ε₂ of 16 that is too damped to count as a plasmon. The lowest zero that is sharp, or has little loss, is the plasmon at 14.66 eV.", "For light polarised in the direction in which the crystal conducts best, the ε₂ of the transitions between bands is already over 1 at 0.3 eV, the lowest energy that is looked at, so no onset is given. A clear window, in which it stays under 1 just above the plasmon, is looked for only where the plasmon lies under 5 eV.", "At 633 nm, by axis, ε is −6.5 + 24i at 14° from a, −2.3 + 20i along b and 2.8 + 24i at 20° from c. Depending on the polarisation, the reflectance runs from 55 to 62%, a contrast of 7 points.", "The absorption of a small sphere of it in water has no strong, clear peak between 0.5 and 5 eV, but rises to 59 μm² per μm³ by 5 eV. The sphere's plasmon needs ε₁ near −3.5 and a small ε₂.", "From 0.3 eV, the lowest energy that is looked at, to 3.61 eV, ε₁ is negative for one polarisation and positive for another. But to count as hyperbolic it has to be larger in size than ε₂ in both, and no such range is 0.05 eV wide. Within that stretch it comes nearest at 0.82 eV, where ε is −21 + 45i along b and 19 + 40i nearly perpendicular to the bc plane."]}, "run_times": {"this_property": ["r²SCAN single point with independent-particle optics (14 atoms, 240 k-points, 120-point k-mesh for the optics, 198 bands, k·p interpolation between the k-points): 2.1 min on 16 vCPUs (Intel Xeon)."]}}